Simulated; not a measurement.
{"material": "amorphous SiO₂/largely crystalline HfO₂ with an oxide layer of 75% Ce and 25% Nb", "family": "dipole layers between amorphous silica and largely crystalline hafnia", "design": {"dopant": "Nb", "codopant": "Ce", "share": 75}, "added_cations_1e14_per_cm2": {"Ce": 5.44, "Nb": 1.81}, "method": "Learned potentials made this structure. NEP89 quenched the two films, and PET-MAD relaxed them, and then, with every mass set to 25 u, melted the middle of the stack at 5000 K, held it at 3200 K for 4.5 ps, cooled it to 1400 K in 9 ps and then to 100 K, and relaxed it. r²SCAN at 500 eV (PAW, Γ point, dipole correction) then relaxed it for up to 12 steps, towards 0.12 eV/Å. Atoms tagged 0 stayed where the potentials put them, and those tagged 2 moved as one body. The undoped stacks' and crystalline oxides' values were calculated beforehand in the DFT code, with the same PAW files. A threshold shift is the vacuum step of a blank, which is the same stack with a layer of HfO₂, less this stack's.", "check_against_measurements": "This method missed its check: for six elements, differences between mean shifts were 0.32 V off, where 0.25 was allowed and predicting no change gives 0.44. That supports a large change's direction, and not its size. The other quantities are unchecked. No measured shift was compared for Ce. No measured shift was compared for Nb.", "limits": "There is no silicon channel, gate metal or fixed charge, and the layer was put at the interface by hand. The potentials have no explicit long-range electrostatics. PET-MAD's energies favour large dipoles more than r²SCAN's do, so it probably exaggerates differences between layers. The slab's free faces can set its gap. The melt's height is fixed by an assumed volume for each oxide, which the added thickness mostly repeats.", "note": "This is one small glass. Its step scatters from glass to glass by 0.6 to 1.2 V, depending on the layer, so only the mean of many is a prediction. A state's shares are as the DFT code divides it among the atoms, and another division would give other shares.", "zero_of_the_shifts": "The blank only adds HfO₂ to HfO₂, which should shift nothing, yet its vacuum step lies 0.26 ± 0.05 V from that of the stack with no layer, for an unknown cause. So the zero of these shifts is unsure by about that much, and those from the blank were mostly more negative than the measured ones.", "threshold_shift_of_all_cells_V": {"mean": -0.548, "standard_error": 0.058, "cells": 121, "mean_from_the_stack_with_no_layer": -0.285}, "r2SCAN": {"vacuum_step_hafnia_less_silica_eV": -1.344, "slab_gap_eV": 1.819, "highest_filled_state_shares": {"O": 0.95, "Si": 0.0, "Hf": 0.05, "Ce": 0.0, "Nb": 0.0}, "lowest_empty_state_shares": {"O": 0.04, "Si": 0.0, "Hf": 0.0, "Ce": 0.96, "Nb": 0.0}, "threshold_shift_V": -0.359, "largest_force_left_eV_per_angstrom": 1.03, "dopants": {"Ce": {"effective_coordination_number": 4.56, "oxygen_bond_angstrom": 2.2, "share_of_its_oxygens_on_Si": 0.33, "share_of_its_oxygens_on_Hf": 0.38}, "Nb": {"effective_coordination_number": 5.02, "oxygen_bond_angstrom": 1.95, "share_of_its_oxygens_on_Si": 0.0, "share_of_its_oxygens_on_Hf": 0.82}}, "Si_O_Si_bridges": 44, "oxygens_on_one_Si": 8, "O_O_bonds": 0}, "structure_from_the_learned_potentials": {"cell_angstrom": [10.5, 10.5, 29.0], "elements": "O O O O O Si Si Si Si O Si Si O O O O O O O O Si Si O O Si Si O O O O Si O O Si Si O O Si O O Si Si Si Si O Si O O O O O O Si Si O O O Si O O O O O Si O O O O O Si O O Hf O Hf Hf Hf Hf O O O O O O O O O O O Hf O O O O O O O O O O O O O O Hf Hf Hf O O O O O Hf Hf Hf O O O O O Hf Hf Hf Hf Hf Hf O Hf O Hf Hf O O O O O Hf Hf O O Hf O O O Ce O Nb O O O O Ce Ce O O O O Ce O O Nb Ce O O O O Ce O O", "tags": "0110100111100100111001010110001111000011111110111000011100000000001110012211112111212112212221211212122112122121212112121221222211221111212221121111111111111111111111111", "positions_angstrom": [[1.5, 6.109, 8.346], [1.373, 4.759, 18.301], [2.028, 0.926, 9.511], [9.453, 1.032, 5.019], [9.858, 7.096, 9.843], [4.208, 8.184, 6.024], [9.647, 2.476, 5.814], [8.939, 6.248, 10.872], [2.037, 9.861, 10.099], [3.641, 9.466, 10.192], [8.234, 4.134, 9.135], [3.072, 6.487, 8.213], [7.533, 4.379, 7.716], [10.121, 2.472, 11.194], [8.498, 3.562, 5.401], [2.8, 2.696, 7.338], [3.162, 2.195, 11.679], [1.685, 4.082, 10.553], [5.599, 6.863, 11.391], [9.347, 2.106, 7.377], [7.524, 4.675, 6.129], [0.09, 3.982, 10.629], [7.769, 8.031, 7.458], [3.962, 4.807, 11.638], [6.704, 9.218, 7.488], [0.426, 7.349, 8.657], [7.809, 5.4, 10.05], [3.265, 4.152, 5.254], [8.193, 6.123, 5.745], [9.105, 8.671, 5.218], [2.755, 3.759, 11.785], [6.528, 2.835, 12.299], [9.262, 0.56, 9.521], [6.442, 1.201, 12.203], [9.963, 10.041, 5.531], [0.976, 9.902, 5.011], [5.645, 8.907, 6.303], [2.952, 1.328, 8.203], [5.617, 0.565, 10.93], [1.867, 3.693, 13.146], [6.682, 6.813, 12.594], [4.078, 6.369, 11.212], [8.79, 1.65, 10.634], [6.56, 3.779, 13.622], [9.924, 5.136, 11.565], [2.338, 2.895, 5.782], [8.021, 0.873, 11.812], [3.664, 6.611, 9.691], [6.767, 5.315, 13.188], [3.351, 7.867, 7.378], [0.69, 3.065, 5.65], [9.98, 10.101, 7.153], [4.397, 5.188, 5.892], [4.96, 10.275, 9.677], [5.954, 9.227, 8.943], [6.197, 7.859, 13.727], [5.934, 4.643, 5.689], [2.359, 10.478, 5.626], [3.961, 5.355, 7.461], [3.424, 9.337, 5.204], [2.252, 0.192, 7.259], [2.692, 1.472, 5.032], [4.458, 0.77, 8.467], [8.807, 7.499, 6.351], [10.143, 7.243, 7.214], [4.354, 6.725, 5.278], [1.235, 8.703, 9.209], [9.883, 4.136, 9.161], [7.837, 2.712, 9.824], [9.003, 0.622, 7.934], [7.481, 0.161, 7.505], [3.12, 7.187, 12.236], [3.901, 4.971, 23.56], [5.051, 3.22, 23.985], [0.228, 10.177, 18.657], [7.914, 4.522, 16.537], [5.404, 6.712, 18.618], [2.931, 8.479, 19.853], [10.301, 3.23, 23.989], [0.602, 6.896, 16.499], [9.282, 6.731, 20.141], [9.415, 1.206, 18.162], [2.609, 3.228, 23.935], [7.975, 6.311, 15.86], [5.372, 4.972, 22.171], [1.485, 3.248, 20.35], [1.467, 6.679, 20.213], [5.371, 8.473, 22.168], [10.298, 10.229, 23.984], [5.432, 10.245, 18.547], [7.856, 10.227, 23.934], [7.898, 8.477, 21.977], [5.372, 1.475, 22.166], [6.825, 3.232, 20.319], [2.606, 10.225, 23.931], [6.741, 10.172, 20.256], [0.489, 10.163, 16.563], [2.65, 1.48, 21.976], [3.98, 10.287, 20.044], [2.649, 8.479, 21.972], [1.372, 1.69, 18.376], [5.048, 10.224, 23.981], [5.046, 6.722, 23.983], [3.063, 0.461, 14.18], [8.166, 5.044, 19.899], [1.237, 10.23, 22.458], [2.853, 1.538, 19.839], [7.9, 4.976, 21.979], [10.297, 6.726, 23.985], [9.698, 3.252, 16.705], [7.854, 6.73, 23.934], [3.967, 6.652, 20.083], [6.49, 3.224, 22.459], [8.14, 1.386, 19.846], [1.24, 3.23, 22.46], [6.838, 8.384, 18.231], [5.069, 3.604, 14.284], [7.901, 1.479, 21.978], [1.63, 8.513, 18.293], [7.858, 3.227, 23.936], [5.522, 3.155, 18.67], [3.899, 8.473, 23.557], [9.149, 8.476, 23.562], [2.8, 4.901, 19.857], [6.486, 6.723, 22.46], [9.152, 4.976, 23.563], [2.605, 6.728, 23.927], [3.904, 1.473, 23.56], [6.737, 6.718, 20.291], [0.197, 6.734, 18.545], [6.488, 10.225, 22.459], [0.121, 8.479, 22.172], [6.842, 4.987, 18.378], [3.234, 3.047, 16.065], [4.021, 3.218, 20.121], [5.901, 0.691, 13.63], [9.153, 1.479, 23.563], [8.138, 8.458, 19.844], [0.122, 1.482, 22.172], [2.65, 4.974, 21.974], [1.235, 6.728, 22.456], [1.498, 10.257, 20.279], [4.354, 8.461, 18.397], [0.12, 4.978, 22.17], [1.506, 1.507, 12.922], [10.329, 1.349, 14.152], [1.325, 8.507, 15.962], [9.273, 10.193, 20.162], [5.314, 6.52, 16.524], [8.152, 7.151, 11.949], [5.947, 3.473, 16.687], [4.059, 4.82, 15.915], [9.175, 1.059, 15.773], [3.133, 8.284, 15.539], [7.704, 3.423, 14.751], [9.582, 8.465, 18.357], [9.353, 5.168, 18.166], [3.121, 8.921, 13.376], [8.239, 9.751, 15.603], [5.481, 10.241, 16.458], [0.156, 3.216, 18.374], [6.853, 8.176, 15.804], [1.631, 10.006, 11.67], [6.772, 1.461, 18.406], [4.257, 1.505, 18.22], [4.194, 4.906, 18.253], [4.736, 1.463, 15.418], [9.341, 3.201, 19.787], [1.071, 8.741, 14.148]]}, "structure_after_r2SCAN": {"cell_angstrom": [10.5, 10.5, 29.0], "elements": "O O O O O Si Si Si Si O Si Si O O O O O O O O Si Si O O Si Si O O O O Si O O Si Si O O Si O O Si Si Si Si O Si O O O O O O Si Si O O O Si O O O O O Si O O O O O Si O O Hf O Hf Hf Hf Hf O O O O O O O O O O O Hf O O O O O O O O O O O O O O Hf Hf Hf O O O O O Hf Hf Hf O O O O O Hf Hf Hf Hf Hf Hf O Hf O Hf Hf O O O O O Hf Hf O O Hf O O O Ce O Nb O O O O Ce Ce O O O O Ce O O Nb Ce O O O O Ce O O", "tags": "0110100111100100111001010110001111000011111110111000011100000000001110012211112111212112212221211212122112122121212112121221222211221111212221121111111111111111111111111", "positions_angstrom": [[1.5, 6.109, 8.346], [0.358, 3.86, 18.084], [1.993, 0.99, 9.501], [9.453, 1.032, 5.019], [9.941, 7.106, 9.867], [4.208, 8.184, 6.024], [9.647, 2.476, 5.814], [9.001, 6.239, 10.842], [1.917, 9.906, 10.018], [3.496, 9.462, 10.112], [8.268, 4.119, 9.117], [3.072, 6.487, 8.213], [7.533, 4.379, 7.716], [10.09, 2.457, 11.273], [8.498, 3.562, 5.401], [2.8, 2.696, 7.338], [3.093, 2.162, 11.951], [1.684, 3.983, 10.694], [5.632, 6.799, 11.282], [9.347, 2.106, 7.377], [7.524, 4.675, 6.129], [0.093, 3.928, 10.666], [7.769, 8.031, 7.458], [4.04, 4.689, 11.429], [6.704, 9.218, 7.488], [0.44, 7.358, 8.626], [7.88, 5.417, 9.998], [3.265, 4.152, 5.254], [8.193, 6.123, 5.745], [9.105, 8.671, 5.218], [2.812, 3.764, 11.882], [6.1, 2.645, 12.086], [9.25, 0.57, 9.529], [6.35, 1.045, 12.132], [9.963, 10.041, 5.531], [0.976, 9.902, 5.011], [5.645, 8.907, 6.303], [2.952, 1.328, 8.203], [5.587, 0.336, 10.906], [2.09, 4.015, 13.335], [6.745, 6.64, 12.438], [4.123, 6.283, 11.147], [8.78, 1.65, 10.652], [6.311, 3.676, 13.316], [9.969, 5.133, 11.571], [2.338, 2.895, 5.782], [7.977, 0.904, 11.836], [3.653, 6.653, 9.678], [6.934, 5.071, 12.797], [3.351, 7.867, 7.378], [0.69, 3.065, 5.65], [9.98, 10.101, 7.153], [4.397, 5.188, 5.892], [4.873, 10.174, 9.63], [5.892, 9.154, 8.901], [6.245, 7.511, 13.687], [5.934, 4.643, 5.689], [2.359, 10.478, 5.626], [3.961, 5.355, 7.461], [3.424, 9.337, 5.204], [2.252, 0.192, 7.259], [2.692, 1.472, 5.032], [4.458, 0.77, 8.467], [8.807, 7.499, 6.351], [10.143, 7.243, 7.214], [4.354, 6.725, 5.278], [1.186, 8.751, 9.084], [9.923, 4.084, 9.182], [7.843, 2.726, 9.846], [9.003, 0.622, 7.934], [7.481, 0.161, 7.505], [3.132, 6.98, 12.204], [2.838, 4.053, 23.287], [3.988, 2.302, 23.712], [-0.839, 9.29, 18.395], [7.115, 3.725, 16.351], [4.37, 5.798, 18.32], [1.873, 7.56, 19.583], [9.238, 2.312, 23.716], [-0.386, 5.923, 16.265], [8.242, 5.832, 19.882], [8.471, 0.425, 17.99], [1.546, 2.31, 23.663], [7.185, 5.565, 15.858], [4.308, 4.053, 21.898], [0.432, 2.313, 20.071], [0.434, 5.793, 19.957], [4.307, 7.555, 21.895], [9.234, 9.311, 23.711], [4.396, 9.329, 18.337], [6.792, 9.309, 23.661], [6.834, 7.559, 21.704], [4.309, 0.556, 21.893], [5.744, 2.331, 20.025], [1.543, 9.306, 23.658], [5.688, 9.278, 20.005], [-0.488, 9.306, 16.323], [1.587, 0.562, 21.703], [2.93, 9.376, 19.797], [1.585, 7.56, 21.699], [0.409, 0.786, 18.084], [3.985, 9.305, 23.708], [3.983, 5.803, 23.71], [2.826, -0.284, 13.871], [7.102, 4.142, 19.66], [0.173, 9.312, 22.185], [1.838, 0.619, 19.56], [6.836, 4.058, 21.706], [9.234, 5.808, 23.712], [8.844, 2.377, 16.478], [6.791, 5.812, 23.661], [2.925, 5.721, 19.779], [5.427, 2.306, 22.186], [7.093, 0.501, 19.574], [0.176, 2.312, 22.187], [5.797, 7.508, 18.052], [4.851, 3.922, 14.008], [6.838, 0.561, 21.705], [0.565, 7.596, 18.024], [6.795, 2.309, 23.663], [4.496, 2.272, 18.351], [2.836, 7.554, 23.284], [8.086, 7.558, 23.289], [1.795, 3.995, 19.553], [5.422, 5.805, 22.187], [8.089, 4.058, 23.29], [1.542, 5.81, 23.654], [2.841, 0.555, 23.287], [5.683, 5.792, 20.021], [-0.817, 5.818, 18.304], [5.424, 9.307, 22.186], [-0.943, 7.56, 21.899], [5.831, 4.083, 18.086], [2.747, 2.025, 15.147], [2.988, 2.324, 19.804], [5.989, 0.47, 13.594], [8.09, 0.561, 23.29], [7.12, 7.548, 19.611], [-0.941, 0.564, 21.9], [1.587, 4.055, 21.701], [0.172, 5.809, 22.183], [0.442, 9.345, 19.996], [3.309, 7.557, 18.154], [-0.943, 4.059, 21.897], [1.533, 1.512, 13.251], [10.272, 0.717, 14.078], [0.234, 7.592, 15.756], [8.213, 9.283, 19.887], [4.402, 5.792, 16.235], [8.193, 7.154, 11.886], [5.125, 2.5, 16.312], [3.292, 4.132, 15.354], [8.579, 0.371, 15.289], [2.006, 7.577, 15.279], [7.287, 3.029, 14.451], [8.523, 7.558, 18.054], [8.374, 4.207, 17.997], [1.841, 8.387, 13.165], [7.344, 9.395, 15.636], [4.598, 9.222, 16.246], [-0.852, 2.27, 18.255], [6.171, 7.457, 15.773], [1.306, 9.921, 11.524], [5.745, 0.551, 18.117], [3.264, 0.597, 17.941], [3.208, 4.001, 17.883], [4.414, 0.564, 15.193], [8.286, 2.309, 19.637], [-0.144, 7.908, 13.946]]}, "run_times": ["melt and quench of 2 cells with the learned potential PET-MAD, 64 runs (169 atoms): 2,095 to 5,695 s each on 4 vCPUs (AMD EPYC, Intel Xeon).", "r²SCAN relaxation, 127 runs (169 atoms): 546 to 6,864 s each on 16 vCPUs (AMD EPYC, Intel Xeon).", "HSE06 single point, 4 runs (169 atoms): 672 to 1,962 s each on 16 vCPUs (AMD EPYC, Intel Xeon).", "r²SCAN relaxation, with no result as it passed its time limit: 21,604 s on 16 vCPUs (Intel Xeon)."]}